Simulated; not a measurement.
{"formula": "MgCN2", "space_group": "R-3m", "property": "Seebeck coefficient against doping and temperature", "of": {"carriers": "electrons"}, "method": {"name": "Boltzmann equation at a constant relaxation time, on r²SCAN's bands with spin–orbit coupling", "program": "The DFT code and BoltzTraP2 26.3.1", "known_error": "In our only tests with gaps over 1 eV in r²SCAN, on three oxides and TiCoSb, whose gaps reach 2.2 eV, it fell short of all 14 measured coefficients, typically by a third."}, "notes": ["BoltzTraP2 interpolated the bands from 314 k-points that symmetry leaves distinct, and misses further points near the edges by about 1 meV.", "Each mass is that of one parabolic band with as many electrons and the same conductivity or Seebeck coefficient.", "The values without an axis are for grains of all orientations side by side.", "While one sign of carrier conducts, the coefficient depends on how the relaxation time changes with energy, and not on its length. The second set of values has scattering in proportion to the density of states, which in doped crystals missed measurements by more, nearly always falling short, and sometimes had the wrong sign.", "Doping only moves the Fermi level in the static crystal's bands, which is crude at 10²¹ per cm³. Phonon drag and polarons are left out, and whether the crystal can be so doped or so heated isn't calculated.", "The remaining notes are on the crystal's structure and ground state.", "The gap in r²SCAN is typically 20 to 30% too narrow, by our tests."], "caution": "Some of these results are doubtful; see the notes after them.", "values": {"net_doping_per_cm3": [1e+18, 1e+19, 1e+20, 1e+21], "seebeck_coefficient_microvolt_per_K": {"300 K": [-597, -400, -209, -66], "600 K": [-687, -489, -293, -119], "900 K": [-739, -541, -344, -160]}, "seebeck_coefficient_with_scattering_by_density_of_states_microvolt_per_K": {"300 K": [-548, -352, -168, -44], "600 K": [-640, -442, -248, -85], "900 K": [-691, -493, -297, -119]}, "seebeck_coefficient_by_axis_microvolt_per_K": {"a": {"300 K": [-596, -399, -208, -65], "600 K": [-686, -488, -292, -118], "900 K": [-738, -540, -343, -160]}, "c": {"300 K": [-598, -401, -210, -66], "600 K": [-688, -490, -294, -120], "900 K": [-741, -543, -346, -162]}}, "conductivity_over_relaxation_time_1e18_per_ohm_m_s": {"300 K": [0.03, 0.3, 3.0, 29], "600 K": [0.029, 0.29, 2.9, 29], "900 K": [0.029, 0.29, 2.9, 28]}, "conductivity_over_relaxation_time_by_axis_1e18_per_ohm_m_s": {"a": {"300 K": [0.026, 0.26, 2.6, 25], "600 K": [0.025, 0.25, 2.5, 25], "900 K": [0.025, 0.25, 2.5, 24]}, "c": {"300 K": [0.037, 0.37, 3.7, 36], "600 K": [0.036, 0.36, 3.6, 36], "900 K": [0.036, 0.36, 3.6, 35]}}, "fermi_level_above_the_conduction_band_bottom_eV": {"300 K": [-0.12, -0.05, 0.02, 0.16], "600 K": [-0.28, -0.16, -0.04, 0.14], "900 K": [-0.47, -0.29, -0.11, 0.12]}, "conductivity_mass_in_electron_masses": {"300 K": [0.95, 0.95, 0.96, 0.98], "600 K": [0.97, 0.97, 0.97, 0.99], "900 K": [0.99, 0.99, 0.99, 1.0]}, "seebeck_mass_in_electron_masses": {"300 K": [2.2, 2.2, 2.2, 2.2], "600 K": [2.2, 2.2, 2.2, 2.2], "900 K": [2.2, 2.2, 2.2, 2.2]}, "highest_power_factor_over_relaxation_time_1e10_W_per_m_K2_s": {"300 K": 15, "600 K": 41, "900 K": 72}, "doping_at_that_power_factor_per_cm3": {"300 K": 3e+20, "600 K": 8e+20, "900 K": 1e+21}, "seebeck_coefficient_at_that_power_factor_microvolt_per_K": {"300 K": -129, "600 K": -134, "900 K": -160}, "gap_of_these_bands_eV": 4.29}, "structure": {"cell": {"a": 3.264, "c": 14.125}, "sites": [["Mg", "3a", 0, 0, 0], ["C", "3b", 0, 0, 0.5], ["N", "6c", 0, 0, 0.4134]], "relaxed_in": "r²SCAN", "starting_structure": "a calculated one from the Materials Project"}, "ground_state": {"method": "r²SCAN", "program": "dft", "energy_above_hull_meV_per_atom": 0, "magnetic_order": "none"}, "notes_on_the_results": {"notes": ["The bands have a gap of 4.29 eV, against a gap of 4.29 eV without spin–orbit coupling.", "Within 0.3 eV of their bottom, the conduction bands have minima at the zone-boundary point k = (0.5, 0, 0.5) (3 valleys). Here k is in the reciprocal axes of the conventional cell. Valleys with a barrier of under 15 meV between them count as one.", "The highest power factor is sought among the dopings of 10¹⁷ to 10²¹ per cm³ that give the coefficient the carriers' own sign, and leave the Fermi level within 0.5 eV of the gap. At 900 K it is still rising at one of those limits.", "The remaining notes are on the crystal's structure and ground state.", "Learned potentials relaxed some other structures of this formula and put them higher, and DFT didn't calculate them, so one may still be lower."]}, "run_times": {"this_property": ["r²SCAN+SOC single point with band energies, 3 runs (4 atoms, 196 k-points): from 11 s (bands at 77 k-points) to 28 s (bands at 179 k-points) on 4 vCPUs, summing to 54 s.", "BoltzTraP2, band interpolation and Boltzmann transport (4 atoms, 3 bands, 314 irreducible k-points): 7 s on 4 vCPUs (Intel Xeon).", "BoltzTraP2, band interpolation and search for valleys (4 atoms, 3 bands, 314 irreducible k-points): 6 s on 4 vCPUs (Intel Xeon).", "Together these used 4.5 vCPU-minutes."]}}